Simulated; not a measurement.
{"formula": "La2ZnAl3", "space_group": "Fmmm", "property": "Bader charges", "method": {"name": "r²SCAN, with Bader's analysis of the density", "program": "our DFT code", "known_error": "In our tests on over 100 crystals, our DFT code's and VASP's mean charges of an element differed by 0.01 e in the median, and by about 0.3 e at most, in perchlorates, where our DFT code's match a calculation with all the electrons."}, "notes": ["A Bader charge is not an oxidation state: in a salt it's usually smaller, and in an alloy it also counts how the atoms share the space.", "Our own script averages the atoms' charges, and gives any maximum of the density on a bond between two like atoms of a non-metal or metalloid to those atoms.", "Electrons between the atoms, as in an electride, count as an atom's unless the density has a maximum there."], "structure": {"cell": {"a": 8.034, "b": 9.193, "c": 15.891}, "sites": [["La", "8f", 0.25, 0.25, 0.25], ["La", "8g", 0.2458, 0, 0], ["Zn", "8i", 0, 0, 0.1673], ["Al", "8i", 0, 0, 0.3326], ["Al", "16m", 0, 0.2492, 0.4161]], "relaxed_in": "r²SCAN", "starting_structure": "a calculated one from the Alexandria database"}, "values": {"mean_charges_e": {"La": 1.31, "Zn": -1.02, "Al": -0.53}, "mean_basin_volumes_Å3": {"La": 24.4, "Zn": 24.7, "Al": 24.4}}, "ground_state": {"method": "r²SCAN", "program": "our DFT code", "energy_above_hull_meV_per_atom": 37, "magnetic_order": "none"}, "run_times": {"this_property": ["Our DFT code, r²SCAN single point with Bader charges (12 atoms, 288 k-points): 42 s on 4 vCPUs (AMD EPYC)."]}}